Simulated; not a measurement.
{"formula": "Cu2ZnSiTeSe3", "space_group": "Cm", "property": "lattice thermal conductivity", "of": {"temperature_K": 300}, "method": {"name": "the phonons' Boltzmann equation with three-phonon, four-phonon and isotope scattering, and wave-like tunnelling between branches, on forces from r²SCAN", "program": "The DFT code, phono3py 4.13 and FourPhonon 1.3, with our own scripts for the force constants", "known_error": "In our test of r²SCAN near 300 K on 44 crystals that are bonded in three dimensions, it lay typically 13% above single crystals' measured values and 50% above polycrystals', and one in ten was off by a factor of 2."}, "notes": ["Te and Se are ordered here on sites with like surroundings, over which a real sample may mix them at random. The conductivity is the ordered model's. Scattering by disorder is left out, so the disordered alloy's may be several times lower, above all where it mixes unlike masses.", "The conductivity is a mean over directions, for the perfect lattice as it is at 0 K, whether or not that survives to this temperature.", "The force constants were fitted to the forces in 178 randomly displaced supercells, with Born charges found by perturbation theory with r²SCAN.", "The strongest bonds set the cubic forces' share, which says little of a loosely held atom.", "The carriers' medians are weighted by the heat that each mode carries, and that of the free path needn't be the product of the other two. These medians follow whichever modes still carry the heat, so more scattering can raise them.", "Branches are counted from the lowest at each wavevector.", "The phonons' mesh has 1,458 wavevectors, and a listed mode's share of the heat is that of all its equivalent wavevectors together. The modes nearest Γ also stand for the longer waves that the mesh misses, so their shares, and those of the lowest frequencies, depend on the mesh.", "Tunnelling between branches is in the conductivity, and is left out of the shares of the heat and of the medians.", "The grains' walls are taken to scatter every phonon. The values by axis within one grain have the bulk crystal's tunnelling.", "An element's sites are numbered in the order in which the structure lists them.", "Wavevectors q are in the reciprocal axes of the conventional cell. After ≡ comes the shortest equivalent one.", "The values leave out spin–orbit coupling.", "The remaining notes are on the crystal's structure and ground state.", "r²SCAN puts Cu's and Ag's filled d levels too high, so such a compound's gap is typically 0.6 to 1.1 eV too narrow, and can close."], "values": {"conductivity_W_per_m_K": 5.3, "conductivity_by_axis_W_per_m_K": {"a": 5.5, "b": 5.2, "c": 5.2}, "isotopically_pure_conductivity_W_per_m_K": 5.3, "conductivity_in_100_nm_grains_W_per_m_K": 2.4, "conductivity_by_axis_within_one_100_nm_grain_W_per_m_K": {"a": 2.6, "b": 2.5, "c": 2.2}, "frequency_below_which_heat_is_carried_in_100_nm_grains_cm-1": {"50%": 45, "90%": 92}, "percent_of_heat_by_the_lowest_three_branches_in_100_nm_grains": 74, "lattice_thermal_diffusivity_mm2_per_s": 3.1, "isochoric_heat_capacity_MJ_per_m3_K": 1.73, "heat_carriers": {"median_free_path_nm": 140, "median_speed_km_per_s": 2.3, "median_lifetime_ps": 50, "percent_of_heat_capacity_that_carries_half_the_heat": 0.37}, "frequency_below_which_heat_is_carried_cm-1": {"50%": 32, "90%": 71}, "percent_of_heat_by_frequency_cm-1": {"0 to 10": 2, "10 to 20": 25, "20 to 30": 19, "30 to 40": 21, "40 to 50": 13, "50 to 60": 7, "60 to 70": 2, "70 to 80": 3, "80 to 90": 2, "over 90": 5}, "percent_of_heat_by_branch": {"1": 36, "2": 29, "3": 22, "4": 1, "5": 1, "6": 4, "7 to 24": 6}, "modes_that_carry_the_most_heat": [{"branch": 1, "at": "q = (1/9, 1/9, 0)", "equivalent_wavevectors": 4, "frequency_cm-1": 16, "speed_km_per_s": 2.6, "lifetime_ps": 230, "percent_of_heat": 3.0}, {"branch": 3, "at": "q = (1/9, 1/9, −1/9)", "equivalent_wavevectors": 4, "frequency_cm-1": 32, "speed_km_per_s": 4.2, "lifetime_ps": 78, "percent_of_heat": 2.7}, {"branch": 3, "at": "q = (1/9, 1/9, 0)", "equivalent_wavevectors": 4, "frequency_cm-1": 32, "speed_km_per_s": 4.3, "lifetime_ps": 69, "percent_of_heat": 2.4}, {"branch": 3, "at": "q = (1/9, 0, 0)", "equivalent_wavevectors": 2, "frequency_cm-1": 27, "speed_km_per_s": 4.7, "lifetime_ps": 91, "percent_of_heat": 2.4}, {"branch": 1, "at": "q = (0, 1/9, 0)", "equivalent_wavevectors": 2, "frequency_cm-1": 8, "speed_km_per_s": 1.8, "lifetime_ps": 670, "percent_of_heat": 2.2}, {"branch": 1, "at": "q = (1/9, 1/9, −1/9)", "equivalent_wavevectors": 4, "frequency_cm-1": 16, "speed_km_per_s": 2.6, "lifetime_ps": 170, "percent_of_heat": 2.1}, {"branch": 1, "at": "q = (0, 0, 1/9)", "equivalent_wavevectors": 2, "frequency_cm-1": 18, "speed_km_per_s": 2.6, "lifetime_ps": 270, "percent_of_heat": 2.1}, {"branch": 1, "at": "q = (1/9, 0, −1/9)", "equivalent_wavevectors": 2, "frequency_cm-1": 12, "speed_km_per_s": 2.2, "lifetime_ps": 370, "percent_of_heat": 2.1}], "heat_capacity_weighted_anharmonic_linewidth_percent_of_frequency": 2.1, "cubic_forces_at_classical_thermal_displacements_percent_of_harmonic": 21, "four_phonon_percent_of_heat_carrying_phonons_scattering": 11, "tunnelling_percent_of_conductivity": 2}, "structure": {"cell": {"a": 8.013, "b": 7.932, "c": 6.888, "beta": 124.97}, "sites": [["Cu", "4b", 0, 0.2351, 0], ["Zn", "2a", 0.4957, 0, 0.4789], ["Si", "2a", 0.9779, 0, 0.4797], ["Te", "2a", 0.3614, 0, 0.7488], ["Se", "2a", 0.873, 0, 0.7303], ["Se", "4b", 0.3649, 0.264, 0.2343]], "relaxed_in": "r²SCAN", "starting_structure": "a calculated one from the Open Quantum Materials Database"}, "ground_state": {"method": "r²SCAN", "program": "dft", "energy_above_hull_meV_per_atom": 30, "magnetic_order": "none"}, "notes_on_the_results": {"notes": ["The conductivity would be 13% higher without four-phonon scattering, and 1% lower in the relaxation-time approximation.", "Our own correction for the longest sound waves, which phono3py's mesh samples poorly, gives 16% of the conductivity.", "Tunnelling isn't calculated again for the mean values without four-phonon scattering, with one isotope of each element and in grains, but is held at 0.11 W/(m K).", "By the fitted force constants, the lowest optical mode at Γ is 61 cm⁻¹, moving the atoms mostly along b, with 33% of its kinetic energy on Se (26% on Se2), 31% on Zn and 25% on Cu; and the lowest mode of the waves that double the cell, at the zone-boundary point q = (1, 0, 0) ≡ (0, 1, 0), is 43 cm⁻¹, moving the atoms mostly along b, with 46% of its kinetic energy on Cu, 34% on Te and 19% on Se (19% on Se1).", "A separate calculation of its harmonic spectrum, by frozen waves, found no imaginary mode at its own wavevectors."]}, "run_times": {"this_property": ["Drawing of randomly displaced supercells: 2 s on 4 vCPUs (AMD EPYC).", "r²SCAN single point, 66 runs: from 12 s (40 atoms, 2×2×2 k-mesh) to 36 s (40 atoms, 16 k-points) on 16 vCPUs (AMD EPYC), summing to 21 min.", "r²SCAN single point, 116 runs: from 18 s (24 atoms, 12 k-points) to 65 s (32 atoms, 12 k-points) on 4 vCPUs (AMD EPYC), summing to 69 min.", "r²SCAN DFPT permittivity and Born charges with their ground state (8 atoms, 245 k-points, further k-points of its own for the field's response): 96 s on 16 vCPUs (AMD EPYC).", "phono3py and FourPhonon, phonon Boltzmann transport with three-phonon scattering and randomly sampled four-phonon processes, after a fit of force constants to given forces (8 atoms, 1,458 three-phonon q-points): 5.6 min on 16 vCPUs (AMD EPYC).", "Together these used 12 vCPU-hours."]}}